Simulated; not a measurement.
{"formula": "La3Ni4Sn4", "space_group": "Immm", "property": "electric field gradients and quadrupole couplings", "method": {"name": "r²SCAN", "program": "our DFT code", "known_error": "In our tests on 74 crystals, 83 quadrupole couplings of various elements lay typically 10% from the measured ones, and within 25% four times in five, though small ones can be far off."}, "notes": ["The gradients are for atoms at rest. Vzz is the tensor's principal value of largest size. A coupling is the size of eQVzz/h, for the isotope's tabulated quadrupole moment Q (Stone, IAEA, INDC(NDS)-0833, 2021). A site's number counts its element's sites in the structure's order.", "Spin–orbit coupling is left out, which can move the gradients at and beside Sn. In our tests it moved some heavy elements' by next to nothing, and Bi's in Bi₂Se₃ by over half."], "caution": "Some of these results are doubtful; see the notes after them.", "values": {"sites": {"La1": {"Vzz_1e21_V_per_m2": -2.48, "asymmetry": 0.02, "Vzz_axis": "along a", "isotope": "139La", "quadrupole_coupling_size_MHz": 12.4, "highest_NQR_line_MHz": 2.65}, "La2": {"Vzz_1e21_V_per_m2": -3.88, "asymmetry": 0.69, "Vzz_axis": "along a", "isotope": "139La", "quadrupole_coupling_size_MHz": 19.3, "highest_NQR_line_MHz": 3.94}, "Ni1": {"Vzz_1e21_V_per_m2": null}, "Ni2": {"Vzz_1e21_V_per_m2": 4.08, "asymmetry": 0.71, "isotope": "61Ni", "quadrupole_coupling_size_MHz": 16.0, "highest_NQR_line_MHz": 8.64}, "Sn1": {"Vzz_1e21_V_per_m2": -12.7, "asymmetry": 1.0}, "Sn2": {"Vzz_1e21_V_per_m2": 1.71, "asymmetry": 0.64}}}, "structure": {"cell": {"a": 4.398, "b": 4.488, "c": 25.37}, "sites": [["La", "2a", 0, 0, 0], ["La", "4j", 0.5, 0, 0.3455], ["Ni", "4i", 0, 0, 0.2497], ["Ni", "4j", 0.5, 0, 0.1001], ["Sn", "4i", 0, 0, 0.4435], ["Sn", "4j", 0.5, 0, 0.2]], "relaxed_in": "r²SCAN", "starting_structure": "a calculated one from the Alexandria database"}, "ground_state": {"method": "r²SCAN", "program": "our DFT code", "energy_above_hull_meV_per_atom": 34, "magnetic_order": "none"}, "notes_on_the_results": {"notes": ["In 10²¹ V/m², Vzz comes out as −0.08 (asymmetry 0.92) at Ni1. That isn't given as a value, since it changes much with the k-points.", "The gradient at Ni2 is less sure than the known error says. In our repeats of gradients over 0.3 × 10²¹ V/m² that passed our other checks, our DFT code's and VASP's sizes differed by over a quarter at 17 of 48 sites of Ni and 12 of 44 of Ir, against 4% of all others.", "At Ni2, Sn1 and Sn2, a coarser mesh of k-points may change the gradient by up to a quarter, or by 0.04 × 10²¹ V/m² where it is small.", "Where the asymmetry is near 1, Vzz's sign and axis say little."]}, "run_times": {"this_property": ["Our DFT code, r²SCAN single point with electric field gradients, 2 runs (11 atoms): 22 s (432 k-points) and 24 s (768 k-points) on 16 vCPUs (AMD EPYC)."]}}